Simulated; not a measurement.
{"material": "amorphous In₂O₃", "defect": "F in place of O", "method": "These results are calculated by density functional theory, in the hybrid HSE06 unless a key names another functional. The film is modelled by 6 periodic cells, with no surface, which were chosen from 8 for a low energy and a wide gap. First the learned potential PET-MAD-S 1.6 quenched them from the melt at about 60 K/ps, with springs to keep hot anions from pairing. r²SCAN then aged each by keeping whichever of over 100 local disturbances lowered it, and r²SCAN+rVV10 relaxed it to zero stress. Plain r²SCAN then relaxed its atoms once more. Each site is a random O atom of a cell. The film only relaxes about the defect, and isn't melted or annealed with it, so an impurity that was there during growth may be bonded otherwise. Our plane-wave PAW DFT code relaxed each charge at fixed volume and spin, first in r²SCAN (500 eV) from distorted starts and from the neighbouring charges' structures, and then in HSE06 (450 eV) from the best of those, at the k-point (¼, ¼, ¼), with Γ too for the band edges. Spin–orbit coupling and zero-point motion are left out. Charged cells have Kumagai and Oba's correction, and vertical levels that of Gake et al., both in our own code, with the film's dielectric constants from perturbation theory in r²SCAN, at Γ in one to three of its cells.", "known_error": "In our tests, mostly on vacancies, H and main-group guests in oxides and nitrides, a site's thermodynamic level in HSE06 moved by 0.05 eV in VASP at the same structures (root mean square), by 0.2 in a cell four times as large, and by 0.2 with 60% more starts, which moved a mean of six sites by 0.1. Most hardly moved, and a few by 1 eV or more. Those starts moved HSE06's vertical levels by 0.4 eV, and formation energies in both HSE06 and r²SCAN by 0.2, apart from two sites in Si₃N₄. Where we compared them, HSE06's gaps of such cells lay from about 1.5 eV under measured ones (SiO₂ and AlN) to about 1 over (Nb₂O₅), so whether a level near an edge is in a real film's gap isn't settled.", "check_against_measurements": "In HSE06, eleven vertical levels in amorphous oxides were 0.9 eV from measured absorption, photoemission and detrapping energies (root mean square), which misses our bar of 0.6, though an absorption also has the attraction that these leave out. The error in a change was 1.2 eV, against 2.1 for predicting none. HSE06's thermodynamic levels in two silicate glasses failed against redox potentials in melts: under 80% of pairs were in order, and changes were worse than predicting none. A melt compensates each charge and these cells don't, and the errors follow the defect's charge, by about 1 eV for each unit.", "definitions": "A level is the Fermi level at which two relaxed charges are equal in energy, whatever barrier lies between them. A vertical level keeps the atoms of its first charge, and has no attraction between electron and hole. Each method's edges are its own highest filled and lowest empty levels of the same cell with nothing added. They can be tail states, and they and the film's own traps can lie on the miscoordinated atoms that a fast quench leaves. U is the level at which a charge gains an electron less that at which it loses one. It is given only at sites where every carrier is on or beside the defect, so its mean needn't be the difference of the mean levels. A carrier counts as spread if under about half of it lies in a sphere of 15 atoms' volume. So small a cell can't hold a shallow, hydrogen-like state. A state with no unpaired electron is spin-restricted. Each method has its own state of each charge, which is the lowest that it found, except that one with a spread carrier has to be 0.7 eV lower to count, and one with a carrier trapped elsewhere 0.5 eV. Charges that weren't tried can be lower, as the film itself can trap further carriers. A bond is any contact within 0.45 Å of the covalent radii's sum that no third atom bridges at over 80°. Formation energies have the Fermi level at the method's own valence edge, and exchange atoms with F₂ molecules and O₂ molecules. They leave out what the glass itself gained, where undoing the defect shows a gain. An atom's spin or share is that in its Voronoi cell.", "charges_tried": ["+1", "0", "−1"], "site": "6 of 6", "place_angstrom": [6.58, 10.27, 0.96], "bonds_of_the_O_that_was_there_in_r2scan": "In at 2.11, In at 2.13, In at 2.22 Å", "the_host_cells_atoms_by_number_of_bonds_in_r2scan": {"In": {"4": 2, "5": 14, "6": 26}, "O": {"3": 18, "4": 45}}, "structure_before_relaxing_made_from_the_r2scan_host": {"lattice_angstrom": [[11.259, -0.035, -0.654], [-0.027, 11.028, 0.091], [-0.638, 0.089, 11.024]], "positions_angstrom": {"In1": [0.72, 10.88, 9.2], "In2": [7.15, 8.45, 10.65], "In3": [4.49, 6.58, 10.65], "In4": [0.12, 1.04, 3.7], "In5": [6.17, 4.48, 4.5], "In6": [6.63, -0.08, 4.91], "In7": [7.61, 6.42, 7.94], "In8": [10.41, 7.83, 2.29], "In9": [1.18, 4.99, 9.66], "In10": [8.27, 10.17, 2.39], "In11": [10.81, 8.02, 9.07], "In12": [3.63, 9.6, 10.62], "In13": [7.71, 7.74, 4.87], "In14": [8.23, 2.53, 2.06], "In15": [1.79, 7.67, 4.61], "In16": [1.99, 6.27, 1.59], "In17": [2.97, 4.67, 5.1], "In18": [6.49, 0.82, 10.46], "In19": [0.87, 2.53, 6.79], "In20": [9.32, 2.75, 8.66], "In21": [5.06, 8.12, 2.64], "In22": [4.71, 7.29, 5.83], "In23": [-0.7, 5.95, 6.53], "In24": [1.87, 10.05, 2.02], "In25": [1.62, 2.41, 0.79], "In26": [3.01, 10.61, 6.04], "In27": [4.08, 4.63, 8.11], "In28": [4.63, 3.55, 1.15], "In29": [5.5, 9.62, 8.06], "In30": [9.04, 2.07, 5.19], "In31": [2.17, 7.76, 7.84], "In32": [10.31, 10.77, -0.1], "In33": [6.56, 4.09, 10.12], "In34": [7.63, 5.96, 1.83], "In35": [10.71, 9.65, 5.24], "In36": [3.25, 1.99, 3.69], "In37": [8.71, 10.1, 7.73], "In38": [10.16, 5.12, -0.29], "In39": [6.27, 1.98, 7.12], "In40": [0.11, 4.35, 3.65], "In41": [3.28, 1.84, 8.97], "In42": [5.28, 0.47, 1.94], "O43": [10.8, 5.76, 1.65], "O44": [1.98, 3.65, 8.28], "O45": [2.46, 2.71, 5.44], "O46": [6.4, 7.57, 1.16], "O47": [0.03, 9.66, 11.04], "O48": [4.36, 3.42, 9.99], "O49": [8.71, 8.06, 8.79], "O50": [2.01, 0.73, 7.52], "O51": [0.33, 6.61, 8.25], "O52": [1.97, 5.71, 3.6], "O53": [1.72, 1.25, 10.27], "O54": [8.78, 3.69, 0.42], "O55": [10.75, 9.52, 7.48], "O56": [9.86, 0.67, 8.89], "O57": [3.73, 7.26, 1.06], "O58": [8.85, 0.79, 0.81], "O59": [7.88, 0.71, 6.55], "O60": [6.47, 7.98, 6.83], "O61": [3.58, 1.78, 1.6], "O62": [7.17, 2.28, 9.05], "O63": [5.83, 5.66, 8.89], "O64": [2.01, 9.12, 9.42], "O65": [6.0, 6.63, 4.13], "O66": [10.35, 10.03, 3.13], "O67": [0.6, 0.63, 1.64], "O68": [1.29, 2.82, 2.88], "O69": [7.2, 10.22, 9.25], "O70": [0.07, 6.41, 10.91], "O71": [4.99, 0.82, 3.92], "O72": [8.54, 7.45, 2.99], "O73": [7.96, 0.91, 3.56], "O74": [4.39, 3.87, 3.46], "O75": [1.46, 9.16, 6.14], "O76": [-1.11, 3.02, 7.43], "O77": [10.92, 0.86, 5.14], "O78": [4.58, 0.19, 9.49], "O79": [11.7, 4.45, 5.03], "O80": [3.84, 8.84, 7.1], "O81": [8.66, 9.43, 5.66], "O82": [3.89, 9.91, 1.58], "O83": [-0.4, 3.61, 10.58], "O84": [6.63, 9.36, 3.66], "O85": [3.76, 8.4, 4.26], "O86": [5.19, 0.07, 6.49], "O87": [10.0, 2.68, 3.29], "O88": [10.95, 7.44, 4.43], "O89": [7.65, 4.31, 3.07], "O90": [8.5, 6.41, -0.04], "O91": [9.36, 9.09, 0.81], "O92": [2.63, 6.5, 6.2], "O93": [7.21, 3.11, 5.65], "O94": [1.22, 8.18, 2.58], "O95": [2.67, 4.4, 0.62], "O96": [8.54, 6.17, 6.06], "O97": [4.43, 2.69, 7.41], "O98": [2.13, 0.1, 3.97], "O99": [5.13, 8.39, 9.74], "O100": [6.36, 2.08, 1.05], "O101": [3.0, 6.17, 9.16], "O102": [8.54, 4.75, 8.85], "O103": [4.83, 5.14, 6.11], "O104": [6.05, 4.98, 0.72], "F105": [6.58, 10.27, 0.96]}}, "gap_in_hse06_ev": 1.91, "gap_in_r2scan_ev": 0.88, "levels": [{"charges": "+1/0", "above_valence_edge_in_hse06_ev": null, "below_conduction_edge_in_hse06_ev": null, "notes_on_hse06": ["Here there is no value, as a carrier is spread over the cell at charge 0."]}, {"charges": "0/−1", "above_valence_edge_in_hse06_ev": null, "below_conduction_edge_in_hse06_ev": null, "notes_on_hse06": ["Here there is no value, as a carrier is spread over the cell at charge 0 and −1."]}], "states_in_hse06": [{"charge": "+1", "unpaired_electrons": 0, "lowest_of_the_charges_tried_at_fermi_levels": "throughout the gap", "formation_energy_in_hse06_ev": -3.58, "formation_energy_in_r2scan_ev": -2.85, "correction_included_in_hse06_ev": 0.09, "bonds_of_the_added_F": "In at 2.17, In at 2.26 Å", "unpaired_electrons_tried_in_either_method": [0], "starts": {"HSE06": 1, "r²SCAN": 6}, "largest_force_ev_per_angstrom": 0.011, "relaxed_positions_of_atoms_that_moved_over_0.15_angstrom": {"In13": [7.79, 7.67, 4.97], "In42": [5.26, 0.41, 2.09], "O43": [10.44, 5.73, 1.8], "O54": [8.81, 3.53, 0.36], "O58": [8.71, 0.64, 0.82], "O71": [5.07, 1.05, 4.01], "O72": [8.47, 7.7, 3.01], "O84": [6.41, 9.72, 3.31], "O100": [6.34, 1.92, 1.09], "F105": [6.45, 10.19, 0.75]}}, {"charge": "0", "unpaired_electrons": 1, "carriers": "some spread over the cell", "bonds_of_the_added_F": "In at 2.17, In at 2.26 Å", "atoms_with_most_spin": [{"atom": "In26", "spin": 0.03, "from_the_added_atom_angstrom": 6.4, "bonds": "O at 2.11, O at 2.17, O at 2.24, O at 2.25, O at 2.29 Å"}], "unpaired_electrons_tried_in_either_method": [1], "starts": {"HSE06": 3, "r²SCAN": 10}, "largest_force_ev_per_angstrom": 0.012, "relaxed_positions_of_atoms_that_moved_over_0.15_angstrom": {"In13": [7.79, 7.66, 4.97], "In42": [5.26, 0.4, 2.09], "O43": [10.41, 5.72, 1.8], "O54": [8.81, 3.53, 0.36], "O58": [8.71, 0.64, 0.82], "O71": [5.07, 1.05, 4.01], "O72": [8.47, 7.7, 3.01], "O84": [6.4, 9.72, 3.31], "O100": [6.33, 1.91, 1.09], "F105": [6.46, 10.18, 0.75]}}, {"charge": "−1", "unpaired_electrons": 0, "carriers": "some spread over the cell", "bonds_of_the_added_F": "In at 2.17, In at 2.27 Å", "unpaired_electrons_tried_in_either_method": [0, 2], "starts": {"HSE06": 1, "r²SCAN": 17}, "largest_force_ev_per_angstrom": 0.011, "relaxed_positions_of_atoms_that_moved_over_0.15_angstrom": {"In42": [5.27, 0.4, 2.09], "O43": [10.39, 5.72, 1.8], "O54": [8.82, 3.53, 0.36], "O58": [8.71, 0.64, 0.82], "O71": [5.08, 1.05, 4.01], "O72": [8.47, 7.71, 3.01], "O84": [6.4, 9.72, 3.3], "O100": [6.33, 1.92, 1.09], "F105": [6.47, 10.18, 0.74]}}]}